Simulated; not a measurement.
{"formula": "SrInGe", "space_group": "Pnma", "property": "relaxed structure and formation energy", "method": {"name": "r²SCAN", "program": "dft", "known_error": "On alloys and other crystals with few anions or none in our tests, it missed measured formation enthalpies by 0.05 eV per atom and volumes by 1.5% on average. Its competing phases and elements may have used any of our builds. Put on one zero, their energies agreed within 0.13 meV per atom in nine of ten, but about one magnetic run in fifty ended in another state."}, "notes": ["A learned potential took the relaxation's first steps, and DFT finished it. No distortion of lower symmetry was looked for, except any that an order of spins or orbitals brings, so the crystal may be unstable against one.", "The hull is built from a list of measured and predicted phases of these elements, in the same method. Most of those were relaxed by a learned potential and then loosely by DFT, which in a few left the potential's cell as it was.", "The states at the Fermi level are averaged over about 0.1 eV.", "The formation energy is relative to fcc Sr (ferromagnetic in r²SCAN, unlike the real metal; the moments lower that metal by about 8 meV per Sr atom), tetragonal In and diamond Ge."], "structure": {"cell": {"a": 7.613, "b": 4.431, "c": 9.691}, "sites": [["Sr", "4c", 0.0172, 0.25, 0.1846], ["In", "4c", 0.1492, 0.25, 0.5694], ["Ge", "4c", 0.2738, 0.25, 0.9029]], "relaxed_in": "r²SCAN", "before_relaxation": {"source": "a calculated one from the Alexandria database", "space_group": "Pnma", "cell": {"a": 7.618, "b": 4.555, "c": 9.555}, "sites": [["Sr", "4c", 0.0172, 0.25, 0.1827], ["In", "4c", 0.15, 0.25, 0.5713], ["Ge", "4c", 0.272, 0.25, 0.9001]]}}, "values": {"formation_energy_eV_per_atom": -0.557, "energy_above_hull_meV_per_atom": 40, "cohesive_energy_eV_per_atom": 3.25, "band_gap_eV": 0.0, "states_at_fermi_level_per_eV_per_atom": 0.27, "unenhanced_sommerfeld_coefficient_mJ_per_K2_per_mol_of_atoms": 0.63, "density_g_per_cm3": 5.59, "volume_Å3_per_atom": 27.24, "magnetic_order": "none", "dimensions_of_bonding": 3, "is_polar": false, "nearest_neighbours_Å": {"In–Ge": 2.8, "Sr–Ge": 3.25}, "neighbours": {"Sr": "5 Ge (2 at 3.25, 1 at 3.36 and 2 at 3.45 Å) and 5 In (2 at 3.49, 2 at 3.55 and 1 at 3.73 Å)", "In": "4 Ge (2 at 2.80, 1 at 2.87 and 1 at 3.37 Å), 2 In at 3.45 Å and 5 Sr (2 at 3.49, 2 at 3.55 and 1 at 3.73 Å)", "Ge": "4 In (2 at 2.80, 1 at 2.87 and 1 at 3.37 Å) and 5 Sr (2 at 3.25, 1 at 3.36 and 2 at 3.45 Å)"}, "lowest_mixture_of_other_formulas": [{"formula": "SrGe2", "space_group": "P-3m1", "share_of_atoms": 0.5, "formation_energy_eV_per_atom": -0.572, "structure_is_from": "the Materials Project"}, {"formula": "SrIn2", "space_group": "P6_3/mmc", "share_of_atoms": 0.5, "formation_energy_eV_per_atom": -0.621, "structure_is_from": "the Materials Project"}], "energy_above_that_mixture_meV_per_atom": 40}, "notes_on_the_results": {"notes": ["Another structure of this formula, one built by analogy with a form of SrGaGe, in space group P6_3/mmc, lies 24 meV per atom below the crystal. That structure has a formation energy of −0.581 eV per atom and 28.2 Å³ per atom, and is listed with 12 atoms in its primitive cell. On its own mesh of k-points, that structure's gap is zero in r²SCAN.", "The relaxed crystal is itself among the listed phases, one from Alexandria.", "No moments survive from a start with parallel spins.", "Its electrons could fill whole bands, but these overlap the next by at least 1.16 eV."]}, "run_times": {"relaxation_and_ground_state": ["The learned potential PET-MAD, first guess at the structure, which DFT may not use (12 atoms): 19 s on 4 vCPUs (AMD EPYC).", "r²SCAN single point, 4 runs (12 atoms): from 9 s (96 k-points, light settings) to 48 s (280 k-points) on 4 vCPUs, summing to 83 s.", "r²SCAN relaxation (12 atoms, 120 k-points, 5 steps): 44 s on 4 vCPUs (Intel Xeon 6975P-C).", "r²SCAN single point with band energies (12 atoms, 144 k-points, bands at 156 k-points): 48 s on 4 vCPUs (Intel Xeon Platinum 8488C).", "Together these used 13 vCPU-minutes."]}}